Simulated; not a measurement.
{"formula": "Cs3Zn2CoF9", "space_group": "R-3m", "property": "Bader charges", "method": {"name": "r²SCAN+U (U = 2.3 eV on Co), with Bader's analysis of the density", "program": "our DFT code", "known_error": "In our tests on over 100 crystals, our DFT code's and VASP's mean charges of an element differed by 0.01 e in the median, and by about 0.3 e at most, in perchlorates, where our DFT code's match a calculation with all the electrons."}, "notes": ["A Bader charge is not an oxidation state: in a salt it's usually smaller, and in an alloy it also counts how the atoms share the space.", "Our own script averages the atoms' charges, and gives any maximum of the density on a bond between two like atoms of a non-metal or metalloid to those atoms.", "The remaining notes are on the crystal's structure and ground state.", "In our tests on five chlorides and bromides, the gap in r²SCAN with a U was up to 1.5 eV too narrow. We have tested no fluoride, whose gap may be several eV too narrow.", "r²SCAN+U can choose the wrong magnetic order, or give one to a crystal that really has none."], "caution": "The crystal's structure or ground state is in some doubt; see the notes after the results.", "values": {"mean_charges_e": {"Cs": 0.92, "Zn": 1.5, "Co": 1.5, "F": -0.81}, "mean_basin_volumes_Å3": {"Cs": 31.5, "Zn": 8.8, "Co": 9.1, "F": 14.1}}, "structure": {"cell": {"a": 6.18, "c": 22.492}, "sites": [["Cs", "3a", 0, 0, 0], ["Cs", "6c", 0, 0, 0.2131], ["Zn", "6c", 0, 0, 0.3775], ["Co", "3b", 0, 0, 0.5], ["F", "9e", 0.5, 0, 0], ["F", "18h", 0.1437, 0.8563, 0.56]], "relaxed_in": "r²SCAN+U (U = 2.3 eV on Co)", "starting_structure": "a calculated one, made by putting other elements into a structure from the Materials Project or the Crystallography Open Database and relaxing it with the learned potential PET-OMat"}, "ground_state": {"method": "r²SCAN+U", "program": "our DFT code", "energy_above_hull_meV_per_atom": 8, "magnetic_order": "ferromagnetic", "kind_of_order_is_decided_in_this_method": false}, "notes_on_the_results": {"notes": ["The remaining notes are on the crystal's structure and ground state.", "The magnetic order is undecided, since the lowest states are too close to rank with confidence.", "The gap depends on the order: in r²SCAN+U and on the same k-points, another state, with opposed spins and no net moment, has a gap that is 0.05 eV wider."]}, "run_times": {"this_property": ["Our DFT code, r²SCAN+U single point with Bader charges (15 atoms, 200 k-points, spin-polarised): 10 s on 16 vCPUs (AMD EPYC)."]}}